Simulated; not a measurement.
{"formula": "KCrF4", "space_group": "Cmcm", "property": "band gap", "method": {"name": "HSE06, without phonons or spin–orbit coupling", "program": "dft", "known_error": "In our tests on 44 magnetic insulators of 3d metals, HSE06 missed the measured gap, mostly an edge of absorption, by 0.7 eV on average, and was usually too wide."}, "notes": ["Whether the gap is direct is judged in the zone of the magnetic cell, which is twice as large as the crystal's primitive cell and folds its bands.", "Excitations within a partly filled d shell can absorb light far below this gap.", "The remaining notes are on the crystal's structure and ground state.", "r²SCAN+U can choose the wrong magnetic order, or give one to a crystal that really has none."], "values": {"band_gap_eV": 4.98, "gap_type": "direct", "least_direct_gap_eV": 4.98, "sizes_of_the_largest_moments_within_atomic_spheres_μB": {"Cr": 2.4}}, "structure": {"cell": {"a": 3.867, "b": 12.294, "c": 7.519}, "sites": [["K", "4c", 0, 0.2697, 0.25], ["Cr", "4a", 0, 0, 0], ["F", "4b", 0, 0.5, 0], ["F", "4c", 0, 0.0374, 0.25], ["F", "8f", 0, 0.1496, 0.5494]], "relaxed_in": "r²SCAN+U (U = 1 eV on Cr)", "starting_structure": "a calculated one from the Open Quantum Materials Database"}, "ground_state": {"method": "r²SCAN+U", "program": "dft", "energy_above_hull_meV_per_atom": 0, "band_gap_eV": 3.16, "magnetic_order": "antiferromagnetic"}, "run_times": {"this_property": ["HSE06 single point with band energies (24 atoms, 20 k-points, bands at 6 k-points, spin-polarised): 42 s on 16 vCPUs (Intel Xeon)."]}}